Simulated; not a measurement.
{"material": "amorphous Ga₀.₈Al₀.₂O₁.₅ on GaN", "family": "amorphous insulators on GaN and silicon carbide", "design": {"channel": "GaN", "host": "Ga", "guest": "Al", "share": 0.2, "nitrogen": 0}, "what": "one periodic stack of amorphous Ga₀.₈Al₀.₂O₁.₅ and GaN(0001), with two interfaces", "formula": "Al10Ga160H18N120O84", "method": "Quenched from the melt with the learned potential PET-MAD, and partly relaxed in r²SCAN with the channel's inner planes held. The barriers use this stack's line-up, HSE06 edges for the channel, and dielectric-dependent PBE0 edges for the vibrating glass. The channel is two mirrored halves, whose backs are capped with hydrogen and face each other across a gap.", "check_against_measurements": {"summary": "Barriers for holes were compared with 18 photoemission values from three groups, mostly of simple oxides on GaN. A change of insulator within one group's values was 0.63 eV off, against 1.03 eV for predicting no change, but among the metal oxides alone it was hardly better than predicting no change. Barriers for electrons failed the same check (1.6 eV off, no better than no change), and oxynitrides, the interface's own dipole and the other properties are unchecked.", "properties": {"barrier for holes": {"bar": "missed, with an error in a change of 0.63 eV, where 0.5 was allowed and predicting no change gives 1.03", "least_change_taken_as_resolved": "0.65 eV"}}, "failed": {"barrier for electrons": "an error in a change of 1.63 eV, against a bar of 0.50 and 1.60 for predicting no change"}}, "known_limit": "Against 12 measured cases on GaN and SiC, ten of this method's conduction edges were within about 0.8 eV, as often high as low. MgO's was about 3 eV too low, and that of an oxide of Al and Ti 1.5 eV too high. So a change in the barrier for electrons between insulators was no better than predicting none.", "caveats": ["By our own rule, a cell is partly crystallised if its cations' strongest Bragg peak is over half a perfect crystal's. Glassy ones have 0.15 to 0.4 of it, and some lie between.", "The hybrid's gaps of these glasses can miss those of real films by about 2 eV either way. Silica's is 9.9 eV against a measured 8.9 (Afanas'ev and Stesmans, 2000), and MgO's barriers on GaN are 2.3 eV for holes and 0.1 for electrons, against a measured 1.2 and 2.8 (Supardan and colleagues, 2019)."], "against_photoemission": "This very pair wasn't compared. In the check's Ga₂O₃ on GaN, the insulator's conduction edge over the channel's valence edge is 0.38 eV below one group's measured value, and the barrier for holes is within 0.1 eV of one group's measured value. This design may miss by another amount.", "quench_ps": 13.8, "partly_crystallised": false, "strongest_bragg_peak_of_the_cations": 0.27, "barriers_ev": {"electrons": 1.289, "holes": 0.569}, "r2scan_gap_at_one_k_point_ev": 1.564, "largest_force_left_ev_angstrom": 0.057, "structure_from_learned_potential": {"lattice_angstrom": [[9.567, 5.524, 0.0], [-9.567, 5.524, 0.0], [0.0, 0.0, 46.449]], "sites_fractional": [["Ga", 0.0005, 0.5053, 0.6048], ["Ga", 0.1603, 0.8336, 0.6047], ["Ga", 0.9984, 0.0033, 0.6021], ["Ga", 0.1699, 0.3411, 0.6052], ["Ga", 0.3319, 0.6704, 0.603], ["Ga", 0.3296, 0.1696, 0.6044], ["Ga", 0.5025, 0.5042, 0.6015], ["Ga", 0.6662, 0.836, 0.6036], ["Ga", 0.5009, 0.0057, 0.6041], ["Ga", 0.6662, 0.3359, 0.6029], ["Ga", 0.8331, 0.6688, 0.6027], ["Ga", 0.8336, 0.169, 0.6045], ["N", 0.1655, 0.671, 0.5899], ["N", 0.331, 0.0019, 0.5918], ["N", 0.1652, 0.1726, 0.5901], ["N", 0.3344, 0.5048, 0.5896], ["N", 0.5002, 0.8381, 0.5905], ["N", 0.4977, 0.3317, 0.5896], ["N", 0.6681, 0.6723, 0.5894], ["N", 0.8315, 0.0032, 0.5901], ["N", 0.6682, 0.1695, 0.5902], ["N", 0.8337, 0.5004, 0.5896], ["N", 0.9976, 0.8367, 0.5891], ["N", 0.0004, 0.3366, 0.5919], ["Ga", 0.1663, 0.6674, 0.5481], ["Ga", 0.3328, 0.0, 0.5488], ["Ga", 0.1668, 0.168, 0.5481], ["Ga", 0.3331, 0.5004, 0.5479], ["Ga", 0.5, 0.8338, 0.5482], ["Ga", 0.4995, 0.3324, 0.5478], ["Ga", 0.6673, 0.6678, 0.5477], ["Ga", 0.833, 0.0004, 0.548], ["Ga", 0.6671, 0.1669, 0.5481], ["Ga", 0.8338, 0.4998, 0.5479], ["Ga", 0.9999, 0.8336, 0.5477], ["Ga", 0.0004, 0.3339, 0.5489], ["N", 0.0, 0.5, 0.5344], ["N", 0.1667, 0.8333, 0.5344], ["N", 0.0, 0.0, 0.5344], ["N", 0.1667, 0.3333, 0.5344], ["N", 0.3333, 0.6667, 0.5344], ["N", 0.3333, 0.1667, 0.5344], ["N", 0.5, 0.5, 0.5344], ["N", 0.6667, 0.8333, 0.5344], ["N", 0.5, 0.0, 0.5344], ["N", 0.6667, 0.3333, 0.5344], ["N", 0.8333, 0.6667, 0.5344], ["N", 0.8333, 0.1667, 0.5344], ["Ga", 0.0, 0.5, 0.4922], ["Ga", 0.1667, 0.8333, 0.4922], ["Ga", 0.0, 0.0, 0.4922], ["Ga", 0.1667, 0.3333, 0.4922], ["Ga", 0.3333, 0.6667, 0.4922], ["Ga", 0.3333, 0.1667, 0.4922], ["Ga", 0.5, 0.5, 0.4922], ["Ga", 0.6667, 0.8333, 0.4922], ["Ga", 0.5, 0.0, 0.4922], ["Ga", 0.6667, 0.3333, 0.4922], ["Ga", 0.8333, 0.6667, 0.4922], ["Ga", 0.8333, 0.1667, 0.4922], ["N", 0.1667, 0.6667, 0.4784], ["N", 0.3333, 1.0, 0.4784], ["N", 0.1667, 0.1667, 0.4784], ["N", 0.3333, 0.5, 0.4784], ["N", 0.5, 0.8333, 0.4784], ["N", 0.5, 0.3333, 0.4784], ["N", 0.6667, 0.6667, 0.4784], ["N", 0.8333, 1.0, 0.4784], ["N", 0.6667, 0.1667, 0.4784], ["N", 0.8333, 0.5, 0.4784], ["N", 0.0, 0.8333, 0.4784], ["N", 1.0, 0.3333, 0.4784], ["Ga", 0.1667, 0.6667, 0.4363], ["Ga", 0.3333, 1.0, 0.4363], ["Ga", 0.1667, 0.1667, 0.4363], ["Ga", 0.3333, 0.5, 0.4363], ["Ga", 0.5, 0.8333, 0.4363], ["Ga", 0.5, 0.3333, 0.4363], ["Ga", 0.6667, 0.6667, 0.4363], ["Ga", 0.8333, 1.0, 0.4363], ["Ga", 0.6667, 0.1667, 0.4363], ["Ga", 0.8333, 0.5, 0.4363], ["Ga", 0.0, 0.8333, 0.4363], ["Ga", 1.0, 0.3333, 0.4363], ["N", 0.0, 0.5, 0.4225], ["N", 0.1667, 0.8333, 0.4225], ["N", 0.0, 0.0, 0.4225], ["N", 0.1667, 0.3333, 0.4225], ["N", 0.3333, 0.6667, 0.4225], ["N", 0.3333, 0.1667, 0.4225], ["N", 0.5, 0.5, 0.4225], ["N", 0.6667, 0.8333, 0.4225], ["N", 0.5, 0.0, 0.4225], ["N", 0.6667, 0.3333, 0.4225], ["N", 0.8333, 0.6667, 0.4225], ["N", 0.8333, 0.1667, 0.4225], ["Ga", 0.0, 0.5, 0.3804], ["Ga", 0.1667, 0.8333, 0.3804], ["Ga", 0.0, 0.0, 0.3804], ["Ga", 0.1667, 0.3333, 0.3804], ["Ga", 0.3333, 0.6667, 0.3804], ["Ga", 0.3333, 0.1667, 0.3804], ["Ga", 0.5, 0.5, 0.3804], ["Ga", 0.6667, 0.8333, 0.3804], ["Ga", 0.5, 0.0, 0.3804], ["Ga", 0.6667, 0.3333, 0.3804], ["Ga", 0.8333, 0.6667, 0.3804], ["Ga", 0.8333, 0.1667, 0.3804], ["N", 0.1667, 0.6667, 0.3666], ["N", 0.3333, 1.0, 0.3666], ["N", 0.1667, 0.1667, 0.3666], ["N", 0.3333, 0.5, 0.3666], ["N", 0.5, 0.8333, 0.3666], ["N", 0.5, 0.3333, 0.3666], ["N", 0.6667, 0.6667, 0.3666], ["N", 0.8333, 1.0, 0.3666], ["N", 0.6667, 0.1667, 0.3666], ["N", 0.8333, 0.5, 0.3666], ["N", 0.0, 0.8333, 0.3666], ["N", 1.0, 0.3333, 0.3666], ["H", 0.3333, 1.0, 0.3447], ["H", 0.1667, 0.1667, 0.3447], ["H", 0.3333, 0.5, 0.3447], ["H", 0.5, 0.8333, 0.3447], ["H", 0.6667, 0.6667, 0.3447], ["H", 0.6667, 0.1667, 0.3447], ["H", 0.8333, 0.5, 0.3447], ["H", 0.0, 0.8333, 0.3447], ["H", 1.0, 0.3333, 0.3447], ["Ga", 0.0007, 0.4941, 0.9993], ["Ga", 0.1711, 0.832, 0.0017], ["Ga", 0.003, 0.9958, 0.001], ["Ga", 0.1728, 0.3326, 0.9977], ["Ga", 0.3311, 0.6625, 0.9988], ["Ga", 0.3356, 0.167, 0.0003], ["Ga", 0.5044, 0.5001, 0.0011], ["Ga", 0.6697, 0.8332, 0.0007], ["Ga", 0.4983, 0.9994, 0.9992], ["Ga", 0.6703, 0.3285, 0.9997], ["Ga", 0.8339, 0.6643, 0.0013], ["Ga", 0.8363, 0.1594, 0.0015], ["N", 0.1651, 0.6609, 0.0138], ["N", 0.3346, 0.0008, 0.0147], ["N", 0.1682, 0.1667, 0.0132], ["N", 0.3356, 0.4995, 0.0133], ["N", 0.4988, 0.8309, 0.0121], ["N", 0.5064, 0.3337, 0.0139], ["N", 0.6687, 0.6666, 0.0146], ["N", 0.8362, 0.9959, 0.0148], ["N", 0.6684, 0.1609, 0.0139], ["N", 0.8355, 0.4965, 0.013], ["N", 0.0024, 0.8293, 0.0145], ["N", 0.0043, 0.3293, 0.0132], ["Ga", 0.1663, 0.6655, 0.0559], ["Ga", 0.3338, 0.0006, 0.0562], ["Ga", 0.1671, 0.1674, 0.0556], ["Ga", 0.3332, 0.5, 0.0555], ["Ga", 0.4995, 0.8331, 0.0552], ["Ga", 0.5012, 0.3334, 0.0559], ["Ga", 0.6668, 0.6667, 0.0563], ["Ga", 0.8338, 0.9995, 0.0565], ["Ga", 0.6665, 0.1656, 0.0559], ["Ga", 0.8338, 0.4992, 0.0556], ["Ga", 0.0005, 0.833, 0.0563], ["Ga", 0.0013, 0.3331, 0.0556], ["N", 0.0, 0.5, 0.0697], ["N", 0.1667, 0.8333, 0.0697], ["N", 0.0, 0.0, 0.0697], ["N", 0.1667, 0.3333, 0.0697], ["N", 0.3333, 0.6667, 0.0697], ["N", 0.3333, 0.1667, 0.0697], ["N", 0.5, 0.5, 0.0697], ["N", 0.6667, 0.8333, 0.0697], ["N", 0.5, 0.0, 0.0697], ["N", 0.6667, 0.3333, 0.0697], ["N", 0.8333, 0.6667, 0.0697], ["N", 0.8333, 0.1667, 0.0697], ["Ga", 0.0, 0.5, 0.1118], ["Ga", 0.1667, 0.8333, 0.1118], ["Ga", 0.0, 0.0, 0.1118], ["Ga", 0.1667, 0.3333, 0.1118], ["Ga", 0.3333, 0.6667, 0.1118], ["Ga", 0.3333, 0.1667, 0.1118], ["Ga", 0.5, 0.5, 0.1118], ["Ga", 0.6667, 0.8333, 0.1118], ["Ga", 0.5, 0.0, 0.1118], ["Ga", 0.6667, 0.3333, 0.1118], ["Ga", 0.8333, 0.6667, 0.1118], ["Ga", 0.8333, 0.1667, 0.1118], ["N", 0.1667, 0.6667, 0.1256], ["N", 0.3333, 1.0, 0.1256], ["N", 0.1667, 0.1667, 0.1256], ["N", 0.3333, 0.5, 0.1256], ["N", 0.5, 0.8333, 0.1256], ["N", 0.5, 0.3333, 0.1256], ["N", 0.6667, 0.6667, 0.1256], ["N", 0.8333, 1.0, 0.1256], ["N", 0.6667, 0.1667, 0.1256], ["N", 0.8333, 0.5, 0.1256], ["N", 0.0, 0.8333, 0.1256], ["N", 1.0, 0.3333, 0.1256], ["Ga", 0.1667, 0.6667, 0.1677], ["Ga", 0.3333, 1.0, 0.1677], ["Ga", 0.1667, 0.1667, 0.1677], ["Ga", 0.3333, 0.5, 0.1677], ["Ga", 0.5, 0.8333, 0.1677], ["Ga", 0.5, 0.3333, 0.1677], ["Ga", 0.6667, 0.6667, 0.1677], ["Ga", 0.8333, 1.0, 0.1677], ["Ga", 0.6667, 0.1667, 0.1677], ["Ga", 0.8333, 0.5, 0.1677], ["Ga", 0.0, 0.8333, 0.1677], ["Ga", 1.0, 0.3333, 0.1677], ["N", 0.0, 0.5, 0.1815], ["N", 0.1667, 0.8333, 0.1815], ["N", 0.0, 0.0, 0.1815], ["N", 0.1667, 0.3333, 0.1815], ["N", 0.3333, 0.6667, 0.1815], ["N", 0.3333, 0.1667, 0.1815], ["N", 0.5, 0.5, 0.1815], ["N", 0.6667, 0.8333, 0.1815], ["N", 0.5, 0.0, 0.1815], ["N", 0.6667, 0.3333, 0.1815], ["N", 0.8333, 0.6667, 0.1815], ["N", 0.8333, 0.1667, 0.1815], ["Ga", 0.0, 0.5, 0.2237], ["Ga", 0.1667, 0.8333, 0.2237], ["Ga", 0.0, 0.0, 0.2237], ["Ga", 0.1667, 0.3333, 0.2237], ["Ga", 0.3333, 0.6667, 0.2237], ["Ga", 0.3333, 0.1667, 0.2237], ["Ga", 0.5, 0.5, 0.2237], ["Ga", 0.6667, 0.8333, 0.2237], ["Ga", 0.5, 0.0, 0.2237], ["Ga", 0.6667, 0.3333, 0.2237], ["Ga", 0.8333, 0.6667, 0.2237], ["Ga", 0.8333, 0.1667, 0.2237], ["N", 0.1667, 0.6667, 0.2374], ["N", 0.3333, 1.0, 0.2374], ["N", 0.1667, 0.1667, 0.2374], ["N", 0.3333, 0.5, 0.2374], ["N", 0.5, 0.8333, 0.2374], ["N", 0.5, 0.3333, 0.2374], ["N", 0.6667, 0.6667, 0.2374], ["N", 0.8333, 1.0, 0.2374], ["N", 0.6667, 0.1667, 0.2374], ["N", 0.8333, 0.5, 0.2374], ["N", 0.0, 0.8333, 0.2374], ["N", 1.0, 0.3333, 0.2374], ["H", 0.3333, 1.0, 0.2594], ["H", 0.1667, 0.1667, 0.2594], ["H", 0.3333, 0.5, 0.2594], ["H", 0.5, 0.8333, 0.2594], ["H", 0.6667, 0.6667, 0.2594], ["H", 0.6667, 0.1667, 0.2594], ["H", 0.8333, 0.5, 0.2594], ["H", 0.0, 0.8333, 0.2594], ["H", 1.0, 0.3333, 0.2594], ["O", 0.9905, 0.1644, 0.8], ["O", 0.9341, 0.2084, 0.7415], ["O", 0.3323, 0.5403, 0.8025], ["O", 0.8314, 0.6746, 0.9612], ["Ga", 0.0195, 0.1881, 0.8407], ["Al", 0.4493, 0.6477, 0.8326], ["Ga", 0.8441, 0.9944, 0.9422], ["O", 0.419, 0.3292, 0.7962], ["Ga", 0.9316, 0.393, 0.879], ["Ga", 0.4938, 0.8406, 0.6584], ["Ga", 0.0106, 0.0993, 0.7249], ["O", 0.5236, 0.804, 0.8108], ["Ga", 0.1925, 0.4024, 0.7201], ["Ga", 0.0179, 0.4989, 0.8225], ["Ga", 0.7747, 0.6802, 0.7946], ["O", 0.6087, 0.7917, 0.8599], ["O", 0.5575, 0.0002, 0.8578], ["Ga", 0.2618, 0.6274, 0.7791], ["O", 0.9738, 0.8063, 0.7918], ["O", 0.291, 0.169, 0.6442], ["Ga", 0.7011, 0.9334, 0.8291], ["O", 0.5883, 0.6463, 0.7129], ["O", 0.3358, 0.6898, 0.6427], ["Ga", 0.3421, 0.3512, 0.66], ["Ga", 0.4449, 0.6968, 0.7167], ["Ga", 0.7403, 0.3716, 0.7814], ["Ga", 0.0303, 0.9061, 0.888], ["O", 0.8439, 0.0465, 0.8568], ["O", 0.3582, 0.2013, 0.9617], ["O", 0.9085, 0.4821, 0.7325], ["Ga", 0.7544, 0.8123, 0.7224], ["O", 0.1093, 0.0705, 0.8312], ["O", 0.7109, 0.0811, 0.8054], ["Ga", 0.0063, 0.8201, 0.9463], ["O", 0.1689, 0.8306, 0.9618], ["O", 0.146, 0.647, 0.803], ["Ga", 0.4997, 0.1799, 0.9418], ["O", 0.8422, 0.1464, 0.9607], ["O", 0.0459, 0.4177, 0.6969], ["O", 0.6666, 0.9538, 0.903], ["Ga", 0.1401, 0.004, 0.6604], ["Al", 0.2458, 0.9044, 0.7111], ["O", 0.345, 0.6471, 0.8617], ["O", 0.2105, 0.3643, 0.9572], ["Ga", 0.5655, 0.2861, 0.8848], ["Al", 0.6742, 0.1789, 0.6592], ["O", 0.6636, 0.7017, 0.907], ["Ga", 0.6339, 0.1509, 0.8312], ["O", 0.7062, 0.2154, 0.6962], ["O", 0.4629, 0.0013, 0.96], ["O", 0.2015, 0.0483, 0.8851], ["O", 0.7096, 0.2332, 0.7534], ["O", 0.5186, 0.5198, 0.9612], ["Al", 0.6824, 0.111, 0.8891], ["O", 0.0238, 0.3662, 0.8478], ["O", 0.8986, 0.3708, 0.7948], ["O", 0.1551, 0.7913, 0.7413], ["O", 0.4967, 0.8534, 0.6962], ["O", 0.6643, 0.3217, 0.6433], ["Ga", 0.5908, 0.7995, 0.775], ["Ga", 0.8623, 0.194, 0.7803], ["Al", 0.7883, 0.5424, 0.7298], ["O", 0.9887, 0.0111, 0.6425], ["Ga", 0.6728, 0.6725, 0.9449], ["O", 0.4761, 0.3754, 0.6858], ["O", 0.5267, 0.0186, 0.6447], ["O", 0.0277, 0.5335, 0.6443], ["O", 0.4378, 0.2471, 0.855], ["O", 0.8394, 0.2648, 0.909], ["O", 0.782, 0.5445, 0.7695], ["O", 0.8231, 0.6385, 0.6413], ["O", 0.418, 0.7332, 0.7545], ["Ga", 0.1771, 0.5308, 0.6658], ["O", 0.725, 0.2611, 0.864], ["O", 0.0159, 0.7676, 0.911], ["Ga", 0.5721, 0.1964, 0.7261], ["O", 0.4066, 0.0498, 0.7182], ["O", 0.1118, 0.4671, 0.9027], ["O", 0.3144, 0.547, 0.6937], ["O", 0.9881, 0.4467, 0.9592], ["O", 0.3612, 0.4303, 0.741], ["Al", 0.5012, 0.4568, 0.719], ["Ga", 0.4177, 0.4695, 0.7792], ["Ga", 0.0912, 0.6035, 0.7243], ["O", 0.8713, 0.7987, 0.865], ["Ga", 0.2437, 0.4659, 0.8774], ["O", 0.9498, 0.5472, 0.8571], ["O", 0.3628, 0.8158, 0.9057], ["O", 0.9075, 0.9627, 0.9087], ["Ga", 0.9908, 0.9891, 0.7988], ["O", 0.991, 0.9733, 0.9616], ["O", 0.8055, 0.5481, 0.6892], ["Al", 0.2485, 0.1627, 0.8568], ["O", 0.4888, 0.5193, 0.8467], ["O", 0.1181, 0.8378, 0.6433], ["O", 0.1342, 0.9586, 0.6971], ["Ga", 0.3257, 0.8358, 0.9412], ["O", 0.6096, 0.3903, 0.7303], ["O", 0.8639, 0.9708, 0.6982], ["Ga", 0.5454, 0.5463, 0.8851], ["O", 0.7284, 0.5556, 0.8249], ["Ga", 0.6608, 0.4815, 0.6617], ["Ga", 0.5367, 0.3903, 0.8265], ["Ga", 0.8727, 0.3081, 0.7188], ["O", 0.7129, 0.9075, 0.7479], ["O", 0.5979, 0.6325, 0.7771], ["O", 0.3754, 0.4746, 0.9057], ["Ga", 0.8261, 0.6148, 0.8593], ["O", 0.6927, 0.8383, 0.9608], ["O", 0.8145, 0.1519, 0.6458], ["O", 0.5557, 0.1405, 0.9071], ["O", 0.7927, 0.8665, 0.8052], ["O", 0.4881, 0.3185, 0.9185], ["Ga", 0.9794, 0.6573, 0.6645], ["O", 0.6654, 0.8547, 0.6442], ["O", 0.1456, 0.7077, 0.6901], ["Ga", 0.1627, 0.4937, 0.9406], ["O", 0.5132, 0.4877, 0.6401], ["O", 0.193, 0.2895, 0.8624], ["O", 0.2036, 0.3837, 0.6448], ["Ga", 0.022, 0.8322, 0.754], ["O", 0.614, 0.2786, 0.8105], ["O", 0.6752, 0.4829, 0.8815], ["O", 0.1525, 0.2347, 0.7039], ["O", 0.1674, 0.5199, 0.7466], ["O", 0.2942, 0.6614, 0.959], ["O", 0.0375, 0.0085, 0.7553], ["Al", 0.8344, 0.2931, 0.9456], ["Ga", 0.3743, 0.3667, 0.9388], ["Al", 0.4827, 0.8337, 0.8795], ["O", 0.6845, 0.2949, 0.9603], ["Ga", 0.833, 0.9992, 0.6606], ["Al", 0.763, 0.8768, 0.8838], ["O", 0.8638, 0.7332, 0.7305]]}, "structure_after_r2scan": {"lattice_angstrom": [[9.567, 5.524, 0.0], [-9.567, 5.524, 0.0], [0.0, 0.0, 46.449]], "sites_fractional": [["Ga", 0.9998, 0.5039, 0.605], ["Ga", 0.1597, 0.8321, 0.605], ["Ga", 0.9977, 0.0018, 0.6025], ["Ga", 0.1692, 0.3393, 0.6052], ["Ga", 0.3312, 0.6689, 0.6034], ["Ga", 0.3289, 0.1678, 0.6045], ["Ga", 0.502, 0.503, 0.6017], ["Ga", 0.6656, 0.8345, 0.6037], ["Ga", 0.5001, 0.0035, 0.6044], ["Ga", 0.6656, 0.3341, 0.6032], ["Ga", 0.8326, 0.6675, 0.6031], ["Ga", 0.8329, 0.1671, 0.6048], ["N", 0.165, 0.6698, 0.59], ["N", 0.3307, 0.0004, 0.5919], ["N", 0.1645, 0.1709, 0.5902], ["N", 0.3341, 0.5038, 0.5897], ["N", 0.4995, 0.8365, 0.5905], ["N", 0.4973, 0.3303, 0.5897], ["N", 0.6678, 0.671, 0.5895], ["N", 0.8312, 0.0021, 0.5902], ["N", 0.6675, 0.1677, 0.5904], ["N", 0.8329, 0.4991, 0.5898], ["N", 0.9971, 0.8355, 0.5893], ["N", 0.9997, 0.3352, 0.592], ["Ga", 0.1663, 0.6673, 0.5483], ["Ga", 0.3327, 0.9998, 0.5489], ["Ga", 0.1667, 0.1678, 0.5482], ["Ga", 0.3331, 0.5004, 0.548], ["Ga", 0.4999, 0.8337, 0.5483], ["Ga", 0.4995, 0.3322, 0.5479], ["Ga", 0.6674, 0.6677, 0.5478], ["Ga", 0.833, 0.0004, 0.5481], ["Ga", 0.667, 0.1668, 0.5483], ["Ga", 0.8337, 0.4998, 0.5481], ["Ga", 0.9997, 0.8334, 0.5479], ["Ga", 0.0002, 0.3337, 0.549], ["N", 0.0, 0.5, 0.5344], ["N", 0.1667, 0.8333, 0.5344], ["N", 0.0, 0.0, 0.5344], ["N", 0.1667, 0.3333, 0.5344], ["N", 0.3333, 0.6667, 0.5344], ["N", 0.3333, 0.1667, 0.5344], ["N", 0.5, 0.5, 0.5344], ["N", 0.6667, 0.8333, 0.5344], ["N", 0.5, 0.0, 0.5344], ["N", 0.6667, 0.3333, 0.5344], ["N", 0.8333, 0.6667, 0.5344], ["N", 0.8333, 0.1667, 0.5344], ["Ga", 0.0, 0.5, 0.4922], ["Ga", 0.1667, 0.8333, 0.4922], ["Ga", 0.0, 0.0, 0.4922], ["Ga", 0.1667, 0.3333, 0.4922], ["Ga", 0.3333, 0.6667, 0.4922], ["Ga", 0.3333, 0.1667, 0.4922], ["Ga", 0.5, 0.5, 0.4922], ["Ga", 0.6667, 0.8333, 0.4922], ["Ga", 0.5, 0.0, 0.4922], ["Ga", 0.6667, 0.3333, 0.4922], ["Ga", 0.8333, 0.6667, 0.4922], ["Ga", 0.8333, 0.1667, 0.4922], ["N", 0.1667, 0.6667, 0.4784], ["N", 0.3333, 1.0, 0.4784], ["N", 0.1667, 0.1667, 0.4784], ["N", 0.3333, 0.5, 0.4784], ["N", 0.5, 0.8333, 0.4784], ["N", 0.5, 0.3333, 0.4784], ["N", 0.6667, 0.6667, 0.4784], ["N", 0.8333, 1.0, 0.4784], ["N", 0.6667, 0.1667, 0.4784], ["N", 0.8333, 0.5, 0.4784], ["N", 0.0, 0.8333, 0.4784], ["N", 1.0, 0.3333, 0.4784], ["Ga", 0.1667, 0.6667, 0.4363], ["Ga", 0.3333, 1.0, 0.4363], ["Ga", 0.1667, 0.1667, 0.4363], ["Ga", 0.3333, 0.5, 0.4363], ["Ga", 0.5, 0.8333, 0.4363], ["Ga", 0.5, 0.3333, 0.4363], ["Ga", 0.6667, 0.6667, 0.4363], ["Ga", 0.8333, 1.0, 0.4363], ["Ga", 0.6667, 0.1667, 0.4363], ["Ga", 0.8333, 0.5, 0.4363], ["Ga", 0.0, 0.8333, 0.4363], ["Ga", 1.0, 0.3333, 0.4363], ["N", 0.0, 0.5, 0.4225], ["N", 0.1667, 0.8333, 0.4225], ["N", 0.0, 0.0, 0.4225], ["N", 0.1667, 0.3333, 0.4225], ["N", 0.3333, 0.6667, 0.4225], ["N", 0.3333, 0.1667, 0.4225], ["N", 0.5, 0.5, 0.4225], ["N", 0.6667, 0.8333, 0.4225], ["N", 0.5, 0.0, 0.4225], ["N", 0.6667, 0.3333, 0.4225], ["N", 0.8333, 0.6667, 0.4225], ["N", 0.8333, 0.1667, 0.4225], ["Ga", 0.0, 0.5, 0.3804], ["Ga", 0.1667, 0.8333, 0.3804], ["Ga", 0.0, 0.0, 0.3804], ["Ga", 0.1667, 0.3333, 0.3804], ["Ga", 0.3333, 0.6667, 0.3804], ["Ga", 0.3333, 0.1667, 0.3804], ["Ga", 0.5, 0.5, 0.3804], ["Ga", 0.6667, 0.8333, 0.3804], ["Ga", 0.5, 0.0, 0.3804], ["Ga", 0.6667, 0.3333, 0.3804], ["Ga", 0.8333, 0.6667, 0.3804], ["Ga", 0.8333, 0.1667, 0.3804], ["N", 0.1667, 0.6667, 0.3666], ["N", 0.3333, 1.0, 0.3666], ["N", 0.1667, 0.1667, 0.3666], ["N", 0.3333, 0.5, 0.3666], ["N", 0.5, 0.8333, 0.3666], ["N", 0.5, 0.3333, 0.3666], ["N", 0.6667, 0.6667, 0.3666], ["N", 0.8333, 1.0, 0.3666], ["N", 0.6667, 0.1667, 0.3666], ["N", 0.8333, 0.5, 0.3666], ["N", 0.0, 0.8333, 0.3666], ["N", 1.0, 0.3333, 0.3666], ["H", 0.3333, 1.0, 0.3447], ["H", 0.1667, 0.1667, 0.3447], ["H", 0.3333, 0.5, 0.3447], ["H", 0.5, 0.8333, 0.3447], ["H", 0.6667, 0.6667, 0.3447], ["H", 0.6667, 0.1667, 0.3447], ["H", 0.8333, 0.5, 0.3447], ["H", 0.0, 0.8333, 0.3447], ["H", 1.0, 0.3333, 0.3447], ["Ga", 0.0006, 0.4954, 0.9994], ["Ga", 0.1693, 0.8334, 0.0008], ["Ga", 0.0009, 0.9966, 0.0006], ["Ga", 0.1714, 0.3326, 0.9978], ["Ga", 0.3302, 0.6633, 0.9986], ["Ga", 0.3338, 0.1666, 0.0007], ["Ga", 0.5032, 0.5, 0.0011], ["Ga", 0.6694, 0.8338, 0.0005], ["Ga", 0.4969, 0.9989, 0.999], ["Ga", 0.6688, 0.3288, 1.0], ["Ga", 0.8344, 0.6658, 0.0009], ["Ga", 0.8356, 0.1597, 0.0014], ["N", 0.1647, 0.6628, 0.0137], ["N", 0.3336, 0.0005, 0.0147], ["N", 0.1669, 0.1671, 0.0134], ["N", 0.3347, 0.5, 0.0133], ["N", 0.498, 0.8311, 0.0122], ["N", 0.5053, 0.3339, 0.0141], ["N", 0.6682, 0.6667, 0.0145], ["N", 0.835, 0.9965, 0.015], ["N", 0.6672, 0.161, 0.0139], ["N", 0.8349, 0.4972, 0.013], ["N", 0.0019, 0.8307, 0.0145], ["N", 0.0039, 0.3303, 0.0134], ["Ga", 0.1662, 0.666, 0.0556], ["Ga", 0.3335, 0.0003, 0.0561], ["Ga", 0.1666, 0.1674, 0.0555], ["Ga", 0.333, 0.5001, 0.0554], ["Ga", 0.4993, 0.8331, 0.0551], ["Ga", 0.5011, 0.3335, 0.0559], ["Ga", 0.6669, 0.6668, 0.0561], ["Ga", 0.8336, 0.9996, 0.0564], ["Ga", 0.6662, 0.1655, 0.0557], ["Ga", 0.8337, 0.4995, 0.0555], ["Ga", 0.0005, 0.8332, 0.0561], ["Ga", 0.0013, 0.3331, 0.0555], ["N", 0.0, 0.5, 0.0697], ["N", 0.1667, 0.8333, 0.0697], ["N", 0.0, 0.0, 0.0697], ["N", 0.1667, 0.3333, 0.0697], ["N", 0.3333, 0.6667, 0.0697], ["N", 0.3333, 0.1667, 0.0697], ["N", 0.5, 0.5, 0.0697], ["N", 0.6667, 0.8333, 0.0697], ["N", 0.5, 0.0, 0.0697], ["N", 0.6667, 0.3333, 0.0697], ["N", 0.8333, 0.6667, 0.0697], ["N", 0.8333, 0.1667, 0.0697], ["Ga", 0.0, 0.5, 0.1118], ["Ga", 0.1667, 0.8333, 0.1118], ["Ga", 0.0, 0.0, 0.1118], ["Ga", 0.1667, 0.3333, 0.1118], ["Ga", 0.3333, 0.6667, 0.1118], ["Ga", 0.3333, 0.1667, 0.1118], ["Ga", 0.5, 0.5, 0.1118], ["Ga", 0.6667, 0.8333, 0.1118], ["Ga", 0.5, 0.0, 0.1118], ["Ga", 0.6667, 0.3333, 0.1118], ["Ga", 0.8333, 0.6667, 0.1118], ["Ga", 0.8333, 0.1667, 0.1118], ["N", 0.1667, 0.6667, 0.1256], ["N", 0.3333, 1.0, 0.1256], ["N", 0.1667, 0.1667, 0.1256], ["N", 0.3333, 0.5, 0.1256], ["N", 0.5, 0.8333, 0.1256], ["N", 0.5, 0.3333, 0.1256], ["N", 0.6667, 0.6667, 0.1256], ["N", 0.8333, 1.0, 0.1256], ["N", 0.6667, 0.1667, 0.1256], ["N", 0.8333, 0.5, 0.1256], ["N", 0.0, 0.8333, 0.1256], ["N", 1.0, 0.3333, 0.1256], ["Ga", 0.1667, 0.6667, 0.1677], ["Ga", 0.3333, 1.0, 0.1677], ["Ga", 0.1667, 0.1667, 0.1677], ["Ga", 0.3333, 0.5, 0.1677], ["Ga", 0.5, 0.8333, 0.1677], ["Ga", 0.5, 0.3333, 0.1677], ["Ga", 0.6667, 0.6667, 0.1677], ["Ga", 0.8333, 1.0, 0.1677], ["Ga", 0.6667, 0.1667, 0.1677], ["Ga", 0.8333, 0.5, 0.1677], ["Ga", 0.0, 0.8333, 0.1677], ["Ga", 1.0, 0.3333, 0.1677], ["N", 0.0, 0.5, 0.1815], ["N", 0.1667, 0.8333, 0.1815], ["N", 0.0, 0.0, 0.1815], ["N", 0.1667, 0.3333, 0.1815], ["N", 0.3333, 0.6667, 0.1815], ["N", 0.3333, 0.1667, 0.1815], ["N", 0.5, 0.5, 0.1815], ["N", 0.6667, 0.8333, 0.1815], ["N", 0.5, 0.0, 0.1815], ["N", 0.6667, 0.3333, 0.1815], ["N", 0.8333, 0.6667, 0.1815], ["N", 0.8333, 0.1667, 0.1815], ["Ga", 0.0, 0.5, 0.2237], ["Ga", 0.1667, 0.8333, 0.2237], ["Ga", 0.0, 0.0, 0.2237], ["Ga", 0.1667, 0.3333, 0.2237], ["Ga", 0.3333, 0.6667, 0.2237], ["Ga", 0.3333, 0.1667, 0.2237], ["Ga", 0.5, 0.5, 0.2237], ["Ga", 0.6667, 0.8333, 0.2237], ["Ga", 0.5, 0.0, 0.2237], ["Ga", 0.6667, 0.3333, 0.2237], ["Ga", 0.8333, 0.6667, 0.2237], ["Ga", 0.8333, 0.1667, 0.2237], ["N", 0.1667, 0.6667, 0.2374], ["N", 0.3333, 1.0, 0.2374], ["N", 0.1667, 0.1667, 0.2374], ["N", 0.3333, 0.5, 0.2374], ["N", 0.5, 0.8333, 0.2374], ["N", 0.5, 0.3333, 0.2374], ["N", 0.6667, 0.6667, 0.2374], ["N", 0.8333, 1.0, 0.2374], ["N", 0.6667, 0.1667, 0.2374], ["N", 0.8333, 0.5, 0.2374], ["N", 0.0, 0.8333, 0.2374], ["N", 1.0, 0.3333, 0.2374], ["H", 0.3333, 1.0, 0.2594], ["H", 0.1667, 0.1667, 0.2594], ["H", 0.3333, 0.5, 0.2594], ["H", 0.5, 0.8333, 0.2594], ["H", 0.6667, 0.6667, 0.2594], ["H", 0.6667, 0.1667, 0.2594], ["H", 0.8333, 0.5, 0.2594], ["H", 0.0, 0.8333, 0.2594], ["H", 1.0, 0.3333, 0.2594], ["O", 0.9771, 0.1482, 0.8003], ["O", 0.9292, 0.1994, 0.7417], ["O", 0.317, 0.5182, 0.8009], ["O", 0.8319, 0.6771, 0.961], ["Ga", 0.0156, 0.1751, 0.8408], ["Al", 0.4262, 0.6194, 0.8303], ["Ga", 0.8358, 0.9955, 0.9397], ["O", 0.4103, 0.3154, 0.7969], ["Ga", 0.9301, 0.3869, 0.8792], ["Ga", 0.4927, 0.8355, 0.659], ["Ga", 0.0056, 0.0906, 0.7254], ["O", 0.5155, 0.7839, 0.8126], ["Ga", 0.1881, 0.3936, 0.7196], ["Ga", 0.0141, 0.4849, 0.8224], ["Ga", 0.768, 0.6662, 0.7948], ["O", 0.6047, 0.7903, 0.8646], ["O", 0.5528, 0.9891, 0.86], ["Ga", 0.2559, 0.6171, 0.7783], ["O", 0.9664, 0.7948, 0.7921], ["O", 0.2889, 0.1653, 0.6442], ["Ga", 0.694, 0.9163, 0.8311], ["O", 0.5846, 0.6362, 0.7135], ["O", 0.3343, 0.6864, 0.643], ["Ga", 0.3416, 0.3481, 0.6598], ["Ga", 0.4426, 0.6883, 0.7173], ["Ga", 0.7342, 0.3593, 0.7822], ["Ga", 0.0312, 0.8858, 0.8867], ["O", 0.8438, 0.0302, 0.857], ["O", 0.3559, 0.2005, 0.9623], ["O", 0.9044, 0.4729, 0.7325], ["Ga", 0.7499, 0.8038, 0.7227], ["O", 0.1056, 0.0609, 0.8303], ["O", 0.6993, 0.0615, 0.8064], ["Ga", 0.0018, 0.8262, 0.9444], ["O", 0.1667, 0.836, 0.961], ["O", 0.1431, 0.635, 0.8033], ["Ga", 0.4962, 0.1779, 0.9423], ["O", 0.8422, 0.1501, 0.9612], ["O", 0.042, 0.4101, 0.6965], ["O", 0.7145, 0.983, 0.9086], ["Ga", 0.1382, 0.001, 0.6609], ["Al", 0.2386, 0.8957, 0.7111], ["O", 0.3307, 0.6325, 0.8597], ["O", 0.2094, 0.3646, 0.9574], ["Ga", 0.5582, 0.2783, 0.8853], ["Al", 0.6719, 0.1742, 0.6595], ["O", 0.666, 0.6975, 0.9077], ["Ga", 0.6307, 0.1394, 0.8323], ["O", 0.7032, 0.2076, 0.6964], ["O", 0.459, 0.9981, 0.9599], ["O", 0.2035, 0.0261, 0.8828], ["O", 0.7037, 0.2214, 0.754], ["O", 0.5167, 0.517, 0.9612], ["Al", 0.681, 0.1064, 0.8913], ["O", 0.0238, 0.3559, 0.8483], ["O", 0.8913, 0.3554, 0.7955], ["O", 0.1505, 0.7836, 0.7416], ["O", 0.5033, 0.8461, 0.6967], ["O", 0.6632, 0.3176, 0.6435], ["Ga", 0.5896, 0.7886, 0.7765], ["Ga", 0.8488, 0.1767, 0.7804], ["Al", 0.7837, 0.5324, 0.7302], ["O", 0.9867, 0.0078, 0.6428], ["Ga", 0.6715, 0.6719, 0.9457], ["O", 0.4737, 0.3684, 0.6856], ["O", 0.5247, 0.0137, 0.645], ["O", 0.0269, 0.531, 0.6444], ["O", 0.4336, 0.2362, 0.8549], ["O", 0.8369, 0.2718, 0.9099], ["O", 0.776, 0.5313, 0.7698], ["O", 0.8218, 0.6357, 0.6416], ["O", 0.4171, 0.7249, 0.7553], ["Ga", 0.1741, 0.5239, 0.6658], ["O", 0.7241, 0.2487, 0.8643], ["O", 0.0222, 0.7545, 0.9115], ["Ga", 0.5677, 0.1856, 0.7261], ["O", 0.4028, 0.0384, 0.7174], ["O", 0.1105, 0.462, 0.9026], ["O", 0.3113, 0.5405, 0.6938], ["O", 0.9881, 0.4488, 0.9596], ["O", 0.3563, 0.4189, 0.7404], ["Al", 0.4977, 0.447, 0.719], ["Ga", 0.4127, 0.4539, 0.7785], ["Ga", 0.0861, 0.5963, 0.7242], ["O", 0.8684, 0.7841, 0.8645], ["Ga", 0.2367, 0.4497, 0.8777], ["O", 0.9454, 0.5356, 0.8563], ["O", 0.3713, 0.8116, 0.9062], ["O", 0.917, 0.9405, 0.9099], ["Ga", 0.9814, 0.9762, 0.7991], ["O", 0.9864, 0.9761, 0.9616], ["O", 0.8032, 0.5418, 0.6895], ["Al", 0.2443, 0.1476, 0.8562], ["O", 0.4827, 0.5112, 0.8467], ["O", 0.1172, 0.8354, 0.6435], ["O", 0.1288, 0.9527, 0.6974], ["Ga", 0.3192, 0.8333, 0.9407], ["O", 0.6051, 0.3796, 0.7301], ["O", 0.8585, 0.9624, 0.6986], ["Ga", 0.5457, 0.5487, 0.8849], ["O", 0.7203, 0.541, 0.8249], ["Ga", 0.6593, 0.477, 0.6621], ["Ga", 0.5312, 0.3778, 0.8267], ["Ga", 0.8702, 0.2999, 0.7189], ["O", 0.7119, 0.8977, 0.7494], ["O", 0.5903, 0.6182, 0.7776], ["O", 0.3748, 0.4744, 0.9055], ["Ga", 0.8201, 0.6006, 0.859], ["O", 0.6902, 0.8371, 0.961], ["O", 0.8121, 0.1472, 0.646], ["O", 0.5526, 0.1352, 0.9079], ["O", 0.7812, 0.8501, 0.8055], ["O", 0.4784, 0.3099, 0.9182], ["Ga", 0.9772, 0.6532, 0.6648], ["O", 0.6642, 0.8513, 0.6442], ["O", 0.1425, 0.704, 0.6904], ["Ga", 0.1603, 0.4921, 0.9407], ["O", 0.5122, 0.4847, 0.6402], ["O", 0.1882, 0.2732, 0.8634], ["O", 0.2023, 0.3799, 0.6447], ["Ga", 0.0164, 0.8232, 0.7543], ["O", 0.608, 0.2646, 0.8111], ["O", 0.6684, 0.4743, 0.8814], ["O", 0.1466, 0.2249, 0.7041], ["O", 0.1644, 0.5129, 0.7458], ["O", 0.2902, 0.6609, 0.9589], ["O", 0.0318, 0.999, 0.7557], ["Al", 0.8331, 0.2958, 0.9464], ["Ga", 0.3721, 0.3653, 0.939], ["Al", 0.4535, 0.8103, 0.8751], ["O", 0.681, 0.2953, 0.9606], ["Ga", 0.8307, 0.9942, 0.6611], ["Al", 0.7687, 0.8729, 0.8855], ["O", 0.8582, 0.7231, 0.7311]]}, "definitions": "The barrier for holes is the channel's valence edge less the insulator's, and that for electrons is the insulator's conduction edge less the channel's. By our own rule, the glass's valence edge passes over one filled level for every 20 anions, which in oxides usually puts it 0.2 to 0.7 eV under the highest, and with nitrogen can put it further. Its conduction edge passes over up to as many empty levels that are spread over fewer than ten atoms.", "run_times": ["r²SCAN and HSE06 on the channel's crystal (4 atoms): 11 s on 16 vCPUs (Intel Xeon).", "melt, quench and vibrations of the glass with PET-MAD, 6 runs (125 atoms): 2,249 to 2,821 s each on 4 vCPUs (AMD EPYC).", "r²SCAN relaxation of the glass in the DFT code, 6 runs (125 atoms): 115 to 425 s each on 16 vCPUs (AMD EPYC, Intel Xeon).", "levels of the glass in the DFT code, once with HSE06 and twice with dielectric-dependent PBE0, 6 runs (125 atoms): 427 to 849 s each on 16 vCPUs (AMD EPYC, Intel Xeon).", "melt and quench of the insulator on the channel with PET-MAD, 10 runs (302 atoms): 1,309 to 2,416 s each on 16 vCPUs (AMD EPYC, Intel Xeon).", "r²SCAN relaxation of the stack in the DFT code, 10 runs (392 atoms): 257 to 1,077 s each on 16 vCPUs (AMD EPYC, Intel Xeon)."]}